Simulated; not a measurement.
{"formula": "Ag6NbF12", "space_group": "R-3", "property": "plasma frequency and Fermi velocity", "method": {"name": "r²SCAN", "program": "The DFT code and BoltzTraP2 26.3.1", "known_error": "In our tests on 28 metals, its plasma frequencies missed the measured ones by 13% in the median and were mostly too high, most of all in the magnets Fe and FeSn, at 1.7 and 2.6 times the measured."}, "notes": ["BoltzTraP2 interpolated the bands from 376 irreducible k-points. The sums over the Fermi surface are at 300 K, without spin–orbit coupling. The plasma frequency is Drude's, unscreened. All electrons are taken to have one mean free path λ, which isn't calculated. Correlations that make electrons heavier are left out.", "These are the figures of the magnetic order that is given, and can change much with that order.", "The remaining notes are on the crystal's structure and ground state.", "Without a U, r²SCAN can turn an insulating oxide or halide with moments into a metal.", "r²SCAN can give a metal moments that are too large, or that the real one lacks, and can choose the wrong order."], "caution": "The crystal's structure or ground state is in some doubt; see the notes after the results.", "structure": {"cell": {"a": 10.246, "c": 9.938}, "sites": [["Ag", "18f", 0.0298, 0.2395, 0.6383], ["Nb", "3a", 0, 0, 0], ["F", "18f", 0.0146, 0.2304, 0.3933], ["F", "18f", 0.057, 0.1732, 0.8903]], "relaxed_in": "r²SCAN", "starting_structure": "a calculated one from the Alexandria database"}, "values": {"plasma_frequency_eV": 0.37, "rms_fermi_velocity_1e5_m_per_s": 0.52, "resistivity_times_mean_free_path_1e-16_ohm_m2": 205, "lowest_plasma_frequency_eV": 0.24, "highest_plasma_frequency_eV": 0.42, "resistivity_times_mean_free_path_along_best_axis_1e-16_ohm_m2": 160, "resistivity_times_mean_free_path_along_worst_axis_1e-16_ohm_m2": 473, "spin_polarisation_of_current_percent": -97}, "ground_state": {"method": "r²SCAN", "program": "dft", "energy_above_hull_meV_per_atom": 39, "magnetic_order": "ferromagnetic", "kind_of_order_is_decided_in_this_method": false}, "notes_on_the_results": {"notes": ["The plasma frequency is 0.42 eV in the ab plane and 0.24 along c, with a root mean square of 0.37.", "The resistivity times λ is 160 × 10⁻¹⁶ Ω m² in the ab plane and 473 along c, with a harmonic mean of 205.", "The mean plasma frequency is 0.05 eV for the majority spin and 0.37 eV for the minority spin, which add in squares. In these sums the two spins have 0.01 and 0.29 states per eV and atom, with root-mean-square velocities of 0.44 and 0.53 × 10⁵ m/s. With one relaxation time, the current's spin polarisation is 97%, in favour of the minority spin.", "The remaining notes are on the crystal's structure and ground state.", "The magnetic order is undecided, since a rougher run with opposed spins, which are slight within the atomic spheres, ended near or below parallel spins and wasn't followed up.", "The ground state's Fermi level lies about 0.2 eV below a gap of about 1.6 eV, with 1 hole between them for every 19 atoms."]}, "run_times": {"this_property": ["r²SCAN single point with band energies, 5 runs (19 atoms, 320 k-points, spin-polarised): from 43 s (bands at 50 k-points) to 97 s (bands at 320 k-points) on 16 vCPUs (AMD EPYC), summing to 6.1 min.", "BoltzTraP2, band interpolation and Boltzmann transport, 3 runs (19 atoms, 9 bands): from 3 s (50 irreducible k-points) to 3 s (376 irreducible k-points) on 4 vCPUs (AMD EPYC), summing to 9 s.", "Together these used 98 vCPU-minutes."]}}